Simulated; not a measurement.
{"formula": "GdAl22O34", "space_group": "P-1", "property": "Mössbauer parameters", "of": {"nucleus": "155Gd"}, "method": {"name": "r²SCAN", "program": "dft", "known_error": "In our tests its isomer shifts missed 17 measured ones by 0.02 mm/s on average, of a range of 0.7."}, "notes": ["The parameters are for atoms at rest. Velocities are for the γ ray of 86.5 keV. The coupling is eQVzz, for the ground level's tabulated quadrupole moment Q of +1270 mb (Stone, IAEA, INDC(NDS)-0833, 2021).", "The isomer shift is against a source in SmPd₃, from the density at the nucleus by a straight line that is fitted to the measured shifts of 17 sites. Thirteen of those sites are in closely related silicides, and none is in an oxide. In our tests on three metals, Vzz was 0.4 to 1.6 times the measured one.", "Spin–orbit coupling is left out, which can move the gradients at and beside Gd. In our tests it moved some heavy elements' by next to nothing, and Bi's in Bi₂Se₃ by over half.", "The gradients are those of the magnetic state, whose order, uneven filling of the orbitals or slight distortion can give a site a gradient or an asymmetry that the structure's symmetry forbids.", "The remaining notes are on the crystal's structure and ground state.", "r²SCAN can choose the wrong magnetic order, or give one to a crystal that really has none."], "caution": "The crystal's structure or ground state is in some doubt; see the notes after the results.", "structure": {"cell": {"a": 5.592, "b": 9.711, "c": 11.664, "alpha": 97.9, "beta": 103.56, "gamma": 90.2}, "sites": [["Gd", "1a", 0, 0, 0], ["Al", "1b", 0, 0, 0.5], ["Al", "1h", 0.5, 0.5, 0.5], ["Al", "2i", 0.0243, 0.674, 0.5489], ["Al", "2i", 0.104, 0.2034, 0.718], ["Al", "2i", 0.1444, 0.5485, 0.2837], ["Al", "2i", 0.1543, 0.0509, 0.2946], ["Al", "2i", 0.1704, 0.7231, 0.8505], ["Al", "2i", 0.3298, 0.775, 0.1472], ["Al", "2i", 0.3533, 0.4511, 0.7168], ["Al", "2i", 0.3553, 0.9511, 0.7165], ["Al", "2i", 0.3966, 0.2979, 0.2855], ["Al", "2i", 0.4757, 0.8241, 0.4472], ["O", "2i", 0.0444, 0.8597, 0.5983], ["O", "2i", 0.055, 0.3508, 0.6126], ["O", "2i", 0.1116, 0.7027, 0.2106], ["O", "2i", 0.1121, 0.1963, 0.2076], ["O", "2i", 0.1321, 0.0442, 0.7882], ["O", "2i", 0.1418, 0.5464, 0.7925], ["O", "2i", 0.1878, 0.907, 0.4002], ["O", "2i", 0.2112, 0.7873, 0.9991], ["O", "2i", 0.2156, 0.4037, 0.3992], ["O", "2i", 0.2845, 0.0939, 0.604], ["O", "2i", 0.312, 0.5943, 0.5985], ["O", "2i", 0.3522, 0.9566, 0.2066], ["O", "2i", 0.3621, 0.4527, 0.2158], ["O", "2i", 0.3898, 0.2979, 0.794], ["O", "2i", 0.3891, 0.7967, 0.7874], ["O", "2i", 0.4481, 0.1482, 0.3913], ["O", "2i", 0.4529, 0.6402, 0.3996]], "relaxed_in": "r²SCAN", "starting_structure": "a calculated one from the Materials Project"}, "values": {"sites": {"Gd": {"isomer_shift_mm_per_s": 0.61, "quadrupole_coupling_mm_per_s": -11.05, "Vzz_1e21_V_per_m2": -25.1, "asymmetry": 0.23, "Vzz_axis": "towards a neighbouring O"}}}, "ground_state": {"method": "r²SCAN", "program": "dft", "energy_above_hull_meV_per_atom": 62, "magnetic_order": "antiferromagnetic"}, "notes_on_the_results": {"notes": ["No hyperfine field is given, since in our tests at Eu and Gd its contact part was 3 to 8 times the whole measured field.", "The remaining notes are on the crystal's structure and ground state.", "In r²SCAN, a gap as narrow as this crystal's is often half the real one, or less."]}, "run_times": {"this_property": ["r²SCAN single point with electric field gradients (114 atoms, 48 k-points, spin-polarised): 14 min on 16 vCPUs (AMD EPYC)."]}}